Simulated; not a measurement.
{"formula": "YMgInCl6", "space_group": "P-31c", "property": "spin–orbit splittings at the band edges", "method": {"name": "r²SCAN with spin–orbit coupling", "program": "dft", "known_error": "In our tests on 11 semiconductors with no atom heavier than tellurium, r²SCAN's split-off energies were typically 5% under the measured ones (in Carrier and Wei, arXiv:cond-mat/0403409), while its gaps are usually too narrow, and its spin splittings have had only one test against measurement (Sakano et al., arXiv:1205.3005)."}, "notes": ["The bands, and so the gap, were made self-consistent with spin–orbit coupling, with no atom moved.", "The crystal has an inversion, which with time reversal keeps every level twofold, so no band's spins are split.", "Coordinates of k are in the reciprocal axes of the conventional cell.", "The remaining notes are on the crystal's structure and ground state.", "The gap of a halide in r²SCAN+rVV10 is typically 25 to 35% too narrow, by our tests."], "structure": {"cell": {"a": 6.715, "c": 13.362}, "sites": [["Y", "2c", "1/3", "2/3", 0.25], ["Mg", "2d", "2/3", "1/3", 0.25], ["In", "2b", 0, 0, 0], ["Cl", "12i", 0.0146, 0.3818, 0.64]], "relaxed_in": "r²SCAN+rVV10", "starting_structure": "a calculated one from the Alexandria database"}, "values": {"r²SCAN_gap_without_the_coupling_eV": 3.84, "r²SCAN_gap_with_the_coupling_eV": 3.81, "valence_top_at": "Γ", "conduction_bottom_at": "near k = (0.33, 0.33, 0.08)", "valence_spin_splitting_meV": 0, "valence_spin_splitting_coefficient_α_eV_Å": 0, "conduction_spin_splitting_meV": 0, "conduction_spin_splitting_coefficient_α_eV_Å": 0}, "ground_state": {"method": "r²SCAN+rVV10", "program": "dft", "energy_above_hull_meV_per_atom": 34, "magnetic_order": "none"}, "notes_on_the_results": {"notes": ["Without the coupling, neither edge is a threefold level that lies clear of the other bands, so no split-off energy is given."]}, "run_times": {"this_property": ["r²SCAN single point, 2 runs (18 atoms): 15 s (32 k-points) and 17 s (75 k-points) on 4 vCPUs (Intel Xeon).", "r²SCAN single point with band energies (18 atoms, 32 k-points, bands at 29 k-points): 10 s on 16 vCPUs (Intel Xeon).", "r²SCAN single point with band energies (18 atoms, 32 k-points, bands at 16 k-points): 22 s on 4 vCPUs (Intel Xeon).", "r²SCAN+SOC single point with band energies (18 atoms, 32 k-points, with a search for the band edges over many further k-points): 21 s on 16 vCPUs (Intel Xeon).", "Together these used 12 vCPU-minutes."]}}